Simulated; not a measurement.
{"formula": "Ni2GaO2(BO3)", "space_group": "Pbam", "property": "orbital make-up of the electronic states", "method": {"name": "r²SCAN+U (U = 2.4 eV on Ni), with Löwdin's projections of the states", "program": "our DFT code", "known_error": "In our tests on eleven compounds of Cr to Ni, VASP's U, which acts on other orbitals than our DFT code's, gave the d states 1 to 9 points more of the valence edge, in one made the lowest empty state another band's, and moved the d states' centre up by up to 0.4 eV and the anion's p down by up to 0.6 in the five where those were compared, while another choice of orbitals often changes a share by 10 to 60% of itself."}, "notes": ["Our DFT code projects the states on free atoms' orbitals, made orthogonal by Löwdin's method, and our own script averages over energy, so counts and shares are approximate.", "A shell's centre is the mean energy of the middle 80% of its filled states, over all its element's atoms, and its marks are the means around their 10% and 90% points. Its count includes its share of the bonds, so a formally empty shell has one too.", "What a shell has below the lowest energy that is counted, as in the 2s bands of N, O and F, is left out, so its count can be short.", "Energies are from the valence-band top, and states are counted down to −12 eV, or −17 for Ga 4s. A shell may have gaps between its marks, so its centre is a mean and needn't be a level. Weight in a distant band can pull a mark far out, and the centre too.", "The U lowers the filled states of the shell that it acts on and raises the empty ones, so these figures depend on its size.", "The shares of the highest filled and the lowest empty state are means over any states that are degenerate with them. Those within 0.3 eV can differ, since a flatter band nearby can outweigh that state.", "The rest of the states lies in shells that aren't named, such as most elements' outer s, or in no orbital, as between the atoms. Most metals' empty p shells aren't projected on, so their neighbours' counts and shares take in part of that weight.", "The remaining notes are on the crystal's structure and ground state.", "In our tests on oxides of divalent Mn or Ni, the gap in r²SCAN with a U was mostly too narrow, by up to 1.8 eV.", "r²SCAN+U can choose the wrong magnetic order, or give one to a crystal that really has none."], "values": {"filled_shells": {"Ni 3d": {"electrons_per_atom": 8.2, "centre_eV": -2.72, "lower_mark_eV": -5.5, "upper_mark_eV": -1.1}, "Ga 4s": {"electrons_per_atom": 0.5, "centre_eV": -6.43, "lower_mark_eV": -8.2, "upper_mark_eV": -3.0}, "Ga 4p": {"electrons_per_atom": 0.7, "centre_eV": -4.77, "lower_mark_eV": -7.2, "upper_mark_eV": -1.9}, "B 2p": {"electrons_per_atom": 1.0, "centre_eV": -5.66, "lower_mark_eV": -7.1, "upper_mark_eV": -2.7}, "O 2p": {"electrons_per_atom": 5.1, "centre_eV": -3.71, "lower_mark_eV": -7.1, "upper_mark_eV": -1.0}}, "shares_within_0.3_eV_of_the_valence_band_top_percent": {"O 2p": 68, "Ni 3d": 29, "the rest": 3}, "shares_within_0.3_eV_of_the_conduction_band_bottom_percent": {"Ni 3d": 81, "O 2p": 8, "B 2p": 4, "Ga 4s": 2, "Ga 4p": 1, "the rest": 4}, "shares_of_the_highest_filled_state_percent": {"O 2p": 69, "Ni 3d": 29, "the rest": 2}, "shares_of_the_lowest_empty_state_percent": {"Ni 3d": 81, "O 2p": 7, "B 2p": 5, "Ga 4s": 1, "the rest": 5}}, "structure": {"cell": {"a": 9.255, "b": 12.168, "c": 2.964}, "sites": [["Ni", "2a", 0, 0, 0], ["Ni", "2d", 0, 0.5, 0.5], ["Ni", "4g", 0.0012, 0.2816, 0], ["Ga", "4h", 0.2385, 0.8841, 0.5], ["B", "4h", 0.2288, 0.1389, 0.5], ["O", "4g", 0.11, 0.8567, 0], ["O", "4g", 0.1205, 0.4215, 0], ["O", "4h", 0.1231, 0.6403, 0.5], ["O", "4h", 0.1523, 0.0411, 0.5], ["O", "4h", 0.1543, 0.2376, 0.5]], "relaxed_in": "r²SCAN+U (U = 2.4 eV on Ni)", "starting_structure": "a measured one from the Crystallography Open Database"}, "ground_state": {"method": "r²SCAN+U", "program": "our DFT code", "energy_above_hull_meV_per_atom": 0, "magnetic_order": "antiferromagnetic"}, "run_times": {"this_property": ["Our DFT code, r²SCAN+U single point with density of states (36 atoms, 81 k-points, 570-point k-mesh for the density of states, spin-polarised): 3.1 min on 16 vCPUs (AMD EPYC)."]}}